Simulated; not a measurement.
{"subject": "Diffusion of one Co adatom on Cu(100) with Ag in a quarter of its top layer", "series": ["Adatoms on Cu(100) with Ag in a quarter of its top layer, in which the adatom changes", "Co adatoms on Cu(100), with a solute in a quarter of its top layer, in which the solute changes"], "substrate": "The cell has Ag₄Cu₇₆ and one adatom, in 10.07 × 10.07 Å at 90°, and is 22.6 Å high. It was cut from the fcc crystal (a = 3.561 Å in r²SCAN+rVV10), with close-packed rows along x, and its lowest 32 atoms are held. The added element's arrangement is a chosen model, p(2×2), and wasn't compared with others, such as mixed, clustered or misfitted ones. The clean slab was relaxed in each semilocal method, also from one random shake, which found nothing lower by over 0.02 eV. No other reconstruction was tried, whatever the real face does.", "method": {"r²SCAN+rVV10": "Plane-wave PAW in the DFT code, with a cutoff of 510 eV (the middle of a smooth one), 3 × 3 k-points centred on Γ, Gaussian smearing of 0.15 eV extrapolated to zero, and a dipole correction. Spin is collinear, with a free moment. Each site and saddle is converged to 0.03 eV/Å on DFT's own forces, and each saddle's DFT curvature along its path is negative or nearly zero, unless a doubt says otherwise. Forces had an SCF tolerance of 1e-6 eV an atom, which is looser than the default. Each energy had the default, and the program's search for lower electronic states.", "PBEsol": "Converged in the same way at its own lattice constant (+0.1%), with a cutoff of 420 eV. Its points began at r²SCAN+rVV10's, and it had no search of its own for other sites or paths.", "RPBE": "Converged in the same way at its own lattice constant (+3.2%), with a cutoff of 420 eV. r²SCAN+rVV10's points didn't give its barriers, so it had a search of its own, from those paths.", "search": "The learned potential PET-OMat-S v1.0.0, corrected to this case's 32 r²SCAN+rVV10 points, proposed the structures. From 9 unlike places it found 1 site and traced 2 paths between sites, and 5 exchanges with one surface atom, of which DFT followed the lowest if it came within about 0.6 eV of the hops. Every energy here is DFT's, but which sites a saddle joins, and the stability of each point in other directions, rest on that corrected potential.", "left_out": "The energies have no zero-point or thermal part, and no spin–orbit coupling. The cell is neutral, and the surface has no defects but those named."}, "known_errors": ["No measurement on a strained, capped, alloyed or partly covered metal was compared. Against 87 measured barriers on flat faces, mostly of metals, r²SCAN+rVV10's median error is 26% (0.08 eV), more often too high than too low, which misses our mark of 20%. Between cases that share an adatom or a substrate and differ by over 0.1 eV, it has the right order in 169 of 186 pairs, with a mean error of 47% of the mean difference. The measurements have errors too, and those of different laboratories sometimes differ severalfold. On the 67 that all three have, the median errors are 25% in r²SCAN+rVV10, 26% in PBEsol and 19% in RPBE.", "Against 26 measured adsorption energies of metal atoms, nearly all on metals, r²SCAN+rVV10's median error is 26% (0.53 eV; always guessing the measured median gives 15%), and it binds too strongly in 21. That misses our mark of 10%.", "A harder search from other starts, begun on another potential, was made for 24 random cases of this sort. It changed none of 31 barriers by over 0.03 eV, and 2 more had a value in only one of the searches. Rearranged structures are only met by chance, and it met one over 0.1 eV below the usual search's lowest in 1 of those cases. In one its lowest site was 1.6 eV (20%) higher.", "In 15 random cases on flat metals, two more layers with a finer k-mesh and more vacuum changed barriers by a mean of 0.01 eV (2% of their mean size) and at most 0.03 eV, and adsorption energies by a mean of 0.04 eV (1% or less of their mean size) and at most 0.14 eV. In 1 case the larger cell gave no barrier. In one more the two cells' lowest sites were unlike structures, 2.8 eV apart.", "In 11 random cases on flat metals, a wider cell changed barriers by a mean of 0.01 eV (3% of their mean size) and at most 0.07 eV, and adsorption energies by a mean of 0.04 eV (1% of their mean size) and at most 0.11 eV. In one more the two cells' lowest sites were unlike structures, 1.1 eV apart."], "meanings": "An adsorption energy is from the clean slab and the free atom, and is negative where the atom binds. A barrier for hopping is the highest saddle on the lowest route that was found from the adatom's lowest site to a copy of it, less that site's energy. A structure counts as rearranged, and not as a site, if an atom of the slab has left its place, or if the adatom lies over 2 Å below where it would touch the slab from above (by covalent radii).", "energies_eV": {"barrier for hopping, in the easiest direction": {"r²SCAN+rVV10": 0.665, "PBEsol": 0.783, "RPBE": 0.596}, "adsorption energy": {"r²SCAN+rVV10": -3.25, "PBEsol": -3.515, "RPBE": -2.447}}, "not_found": ["RPBE has no barrier for exchange with a surface atom, as it didn't converge on a saddle at the top of the path.", "The barrier for exchange with a surface atom isn't given in r²SCAN+rVV10 and PBEsol, as r²SCAN+rVV10's lowest route slides a whole endless row of the surface, which only so small a cell allows. That route's top lies 0.59 and 0.46 eV above the site."], "agreement_between_methods": ["The barrier for hopping spans 0.187 eV among these 3 methods, or 27% of their mean size.", "The adsorption energy spans 1.068 eV among these 3 methods, or 35% of their mean size.", "They agree on the sign of each energy that more than one of them gives."], "rates_per_second": {"about": "At 25, 100, 250 and 400 °C, for crossing one copy of that saddle from the site that its barrier counts from, by transition-state theory with no tunnelling or recrossing. Every method takes r²SCAN+rVV10's prefactors, which treat the adatom alone, on a held slab, as a quantum harmonic oscillator. The prefactors haven't been checked against measurements, and an error of 0.1 eV in a barrier changes a rate 49-fold at 25 °C and 5.6-fold at 400 °C.", "hopping, in the easiest direction": {"prefactor": "1.0e13, 1.0e13, 9.9e12, 9.9e12 (from vibrations of 3.2, 4.2 and 5.3 THz at the site, and 1.2 and 6.2 THz across the saddle)", "r²SCAN+rVV10": "5.8e1, 1.0e4, 3.9e6, 1.0e8", "PBEsol": "5.8e-1, 2.6e2, 2.8e5, 1.4e7", "RPBE": "8.4e2, 8.9e4, 1.8e7, 3.4e8", "fastest_over_slowest": "1.4e3, 3.4e2, 63, 25"}}, "routes_in_r²SCAN+rVV10": {"barrier for hopping, in the easiest direction": "Routes of this height span the whole plane. On the corrected potential one of them has 2 moves, of 2.1 and 3.0 Å, and advances by (0.0, -5.0) Å."}, "sites_and_saddles_in_r²SCAN+rVV10": {"lowest site": {"place": "0.3 Å from a fourfold hollow", "nearest_neighbours_A": "1 Cu at 2.35, 2 Cu at 2.45, 1 Ag at 2.59", "height_over_the_clean_slab's_outermost_atom_A": 1.39, "most_displaced_atom_of_the_slab": "Ag, by 0.13 Å", "adatom's_Bader_charge_e": 0.17, "adatom's_Hirshfeld_moment_muB": 2.14, "cell's_moment_muB": 2.1, "change_in_the_work_function_eV": -0.21, "atoms_around_the_adatom_A": "Co 0.00 0.00 0.00; Cu 1.10 1.10 -1.76; Cu -1.45 0.99 -1.70; Cu 0.99 -1.45 -1.70; Ag -1.56 -1.56 -1.36; Cu -0.22 -0.22 -3.50; Ag 3.51 -1.46 -1.38; Ag -1.46 3.51 -1.38; Cu 3.59 1.05 -1.75; Cu 1.05 3.59 -1.75; Cu -0.21 2.30 -3.48; Cu 2.30 -0.21 -3.48"}, "saddle of the hop": {"energy_over_the_lowest_site_eV": 0.665, "place": "the site atop an atom", "nearest_neighbours_A": "1 Cu at 2.23, 1 Ag at 2.79", "height_over_the_clean_slab's_outermost_atom_A": 1.58, "most_displaced_atom_of_the_slab": "Cu, by 0.29 Å", "adatom's_Bader_charge_e": 0.17, "adatom's_Hirshfeld_moment_muB": 2.17, "cell's_moment_muB": 2.23, "change_in_the_work_function_eV": -0.27, "adatom's_rough_share_of_the_motion_along_the_path": 0.89, "atoms_around_the_adatom_A": "Co 0.00 0.00 0.00; Cu 0.00 -0.08 -2.23; Ag 0.00 2.37 -1.48; Ag 0.00 -2.52 -1.47; Cu 2.45 -0.09 -1.87; Cu -2.45 -0.09 -1.87; Cu -2.51 2.42 -1.92; Cu 2.51 2.42 -1.92; Cu -2.51 -2.61 -1.92; Cu 2.51 -2.61 -1.92; Cu 1.29 1.21 -3.73; Cu -1.29 1.21 -3.73; Cu 1.29 -1.39 -3.73; Cu -1.29 -1.38 -3.73"}, "saddle of the exchange, whose barrier isn't given": {"nearest_neighbours_A": "1 Cu at 2.30, 1 Cu at 2.33, 1 Cu at 2.34, 1 Ag at 2.67, 1 Ag at 2.70", "height_over_the_clean_slab's_outermost_atom_A": 0.88, "most_displaced_atom_of_the_slab": "Cu, by 2.15 Å, with its neighbours 1 Co at 2.30, 1 Cu at 2.32, 1 Cu at 2.33, 1 Ag at 2.69, 1 Ag at 2.72 Å", "adatom's_Bader_charge_e": 0.18, "adatom's_Hirshfeld_moment_muB": 2.07, "cell's_moment_muB": 2.13, "change_in_the_work_function_eV": -0.02, "adatom's_rough_share_of_the_motion_along_the_path": 0.48, "atoms_around_the_adatom_A": "Co 0.00 0.00 0.00; Cu 2.29 0.01 0.08; Cu -1.39 1.38 -1.27; Cu -1.48 -1.33 -1.24; Ag 1.15 -2.30 -0.70; Ag 1.14 2.35 -0.69; Cu -0.11 0.02 -2.86; Cu 2.35 0.01 -2.90; Cu -0.12 -2.49 -3.00; Cu -0.12 2.56 -3.01; Cu -2.64 0.03 -2.96; Cu 3.61 1.36 -1.27; Cu 3.70 -1.30 -1.24; Cu -1.17 -3.78 -1.21"}, "end of the exchange": {"nearest_neighbours_A": "1 Cu at 2.44, 2 Cu at 2.52, 1 Cu at 2.53, 1 Cu at 2.54, 1 Cu at 2.55, 1 Ag at 2.55, 1 Cu at 2.57, 1 Ag at 2.59", "height_over_the_clean_slab's_outermost_atom_A": -0.27, "most_displaced_atom_of_the_slab": "Cu, by 2.53 Å, with its neighbours 1 Cu at 2.34, 1 Cu at 2.41, 1 Co at 2.44, 1 Ag at 2.55 Å", "place": "in the place of the atom that it pushed out", "adatom's_Bader_charge_e": 0.22, "adatom's_Hirshfeld_moment_muB": 1.93, "cell's_moment_muB": 1.98, "change_in_the_work_function_eV": -0.14, "atoms_around_the_adatom_A": "Co 0.00 0.00 0.00; Cu 1.47 1.05 1.64; Cu -2.52 -0.05 -0.07; Cu -1.26 1.22 -1.81; Cu 1.24 1.22 -1.83; Cu -1.25 -1.29 -1.80; Cu 1.24 -1.30 -1.81; Ag -0.01 -2.54 0.29; Cu 2.57 -0.10 -0.08; Ag -0.09 2.57 0.33; Cu 2.46 2.46 -0.05; Cu -2.58 2.46 -0.09; Cu -2.52 -2.56 -0.09; Cu -0.01 -0.04 -3.60; Cu 2.50 -2.58 -0.09"}}, "in_the_other_searches": {"RPBE": {"lowest site": {"place": "0.3 Å from a fourfold hollow", "nearest_neighbours_A": "1 Cu at 2.39, 2 Cu at 2.48, 1 Ag at 2.64", "size_of_the_adatom's_moment_muB": 2.08}, "saddle of the easiest hop": {"place": "the site atop an atom", "nearest_neighbours_A": "1 Cu at 2.29, 1 Ag at 2.86", "size_of_the_adatom's_moment_muB": 2.18}}}, "clean_surface": {"work_function_eV": {"r²SCAN+rVV10": 4.53, "PBEsol": 4.59, "RPBE": 4.24}, "top_layer's_d_band_centre_from_the_Fermi_level_eV": {"r²SCAN+rVV10": {"Ag": -4.59, "Cu": -2.55}}}, "free_atom": {"moment_muB": {"r²SCAN+rVV10": 3.0, "PBEsol": 3.0, "RPBE": 3.0}}, "run_times": ["r²SCAN+rVV10 relaxation of a bulk metal in the DFT code (1 atoms): 8 s on 8 vCPUs (AMD EPYC).", "r²SCAN+rVV10 relaxation of a clean slab (80 atoms): 555 s on 16 vCPUs (AMD EPYC).", "search for sites and paths on the learned potential PET-OMat-S v1.0.0 (81 atoms): 326 s on 8 vCPUs (AMD EPYC).", "r²SCAN+rVV10 single points that steer the search in the DFT code, 8 runs (81 atoms): 448 to 1,564 s each on 16 vCPUs (AMD EPYC, AMD EPYC 9755, Intel Xeon 6975P-C, Intel Xeon Platinum 8488C).", "search for sites and paths on the learned potential PET-OMat-S v1.0.0, corrected to the DFT points so far, 8 runs (81 atoms): 180 to 417 s each on 8 vCPUs (AMD EPYC).", "r²SCAN+rVV10 points that settle a minimum, and its search for lower states, in the DFT code, 2 runs (81 atoms): 574 to 1,095 s each on 16 vCPUs (AMD EPYC, Intel Xeon).", "r²SCAN+rVV10 points that settle a saddle, and its search for lower states, in the DFT code, 2 runs (81 atoms): 3,668 to 5,825 s each on 16 vCPUs (AMD EPYC).", "r²SCAN+rVV10 single point of a clean slab, with the search for lower states, in the DFT code (80 atoms): 1,144 s on 16 vCPUs (AMD EPYC 9755).", "r²SCAN+rVV10 states of a free atom in the DFT code (1 atoms): 152 s on 8 vCPUs (AMD EPYC).", "r²SCAN+rVV10 single points for the adatom's vibrations in the DFT code, 2 runs (81 atoms): 1,286 to 3,945 s each on 16 vCPUs (AMD EPYC, AMD EPYC 9755).", "PBEsol relaxation of a bulk metal in the DFT code (1 atoms): 7 s on 8 vCPUs (AMD EPYC).", "PBEsol relaxation of a clean slab, 2 runs (80 atoms): 27 to 384 s each on 16 vCPUs (AMD EPYC).", "PBEsol single point of a clean slab, with the search for lower states, in the DFT code (80 atoms): 364 s on 16 vCPUs (AMD EPYC).", "PBEsol states of a free atom in the DFT code (1 atoms): 26 s on 8 vCPUs (AMD EPYC).", "PBEsol points that settle a minimum, and its search for lower states, in the DFT code (81 atoms): 423 s on 16 vCPUs (Intel Xeon).", "PBEsol points that settle a saddle, and its search for lower states, in the DFT code, 2 runs (81 atoms): 483 to 1,584 s each on 16 vCPUs (AMD EPYC).", "RPBE relaxation of a bulk metal in the DFT code (1 atoms): 6 s on 8 vCPUs (AMD EPYC).", "RPBE relaxation of a clean slab, 2 runs (80 atoms): 27 to 436 s each on 16 vCPUs (AMD EPYC).", "RPBE single point of a clean slab, with the search for lower states, in the DFT code (80 atoms): 359 s on 16 vCPUs (AMD EPYC).", "RPBE states of a free atom in the DFT code (1 atoms): 30 s on 8 vCPUs (AMD EPYC).", "RPBE points that settle a minimum, and its search for lower states, in the DFT code, 2 runs (81 atoms): 501 to 1,670 s each on 16 vCPUs (AMD EPYC, Intel Xeon).", "RPBE points that settle a saddle, and its search for lower states, in the DFT code, 4 runs (81 atoms): 1,342 to 7,936 s each on 16 vCPUs (AMD EPYC, Intel Xeon).", "RPBE single points that steer the search in the DFT code, 7 runs (81 atoms): 130 to 884 s each on 16 vCPUs (AMD EPYC, Intel Xeon)."]}